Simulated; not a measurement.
{"formula": "Ag3RuBr7", "space_group": "Cm", "property": "Mössbauer parameters", "of": {"nucleus": "99Ru"}, "method": {"name": "r²SCAN+rVV10", "program": "dft", "known_error": "In our tests its isomer shifts missed 11 measured ones by 0.06 mm/s on average, of a range of 1.9."}, "notes": ["The parameters are for atoms at rest. Velocities are for the γ ray of 89.4 keV. The coupling is eQVzz, for the excited level's tabulated quadrupole moment Q of +231 mb (Stone, IAEA, INDC(NDS)-0833, 2021).", "The hyperfine field rests on the calculated magnetic order, leaves out its orbital and dipolar parts, which can be as large, and isn't given as a value. In our tests on two oxides, with parallel spins, it was 0.9 and 2.9 times the measured one.", "The isomer shift is against Ru metal, from the density at the nucleus by a straight line that is fitted to the measured shifts of 11 sites. Four of those are complex ions, which we calculated in salts of our own choice. We haven't compared this nucleus's calculated couplings with measured ones.", "The gradients are those of the magnetic state, whose order, uneven filling of the orbitals or slight distortion can give a site a gradient or an asymmetry that the structure's symmetry forbids.", "The gradient at Ru depends on how its open d shell is filled, which spin–orbit coupling, left out here, can change. In our tests on four salts of Fe with nearly degenerate d orbitals, the splittings were mostly 1.6 to 3 times too large.", "The remaining notes are on the crystal's structure and ground state.", "Without a U, r²SCAN+rVV10 can turn an insulating oxide or halide with moments into a metal.", "r²SCAN+rVV10 can give a metal moments that are too large, or that the real one lacks, and can choose the wrong order."], "caution": "The crystal's structure or ground state is in some doubt; see the notes after the results.", "structure": {"cell": {"a": 8.777, "b": 10.257, "c": 6.637, "beta": 104.59}, "sites": [["Ag", "2a", 0, 0, 0], ["Ag", "4b", 0.0146, 0.2607, 0.6132], ["Ru", "2a", 0.4761, 0, 0.0852], ["Br", "2a", 0.27, 0, 0.285], ["Br", "2a", 0.6762, 0, 0.8721], ["Br", "2a", 0.9682, 0, 0.584], ["Br", "4b", 0.1292, 0.3256, 0.3006], ["Br", "4b", 0.3286, 0.1751, 0.8544]], "relaxed_in": "r²SCAN+rVV10", "starting_structure": "a calculated one from the Alexandria database"}, "values": {"sites": {"Ru": {"isomer_shift_mm_per_s": -0.54, "quadrupole_coupling_mm_per_s": 1.22, "Vzz_1e21_V_per_m2": 15.8, "asymmetry": 0.03, "Vzz_axis": "along b", "contact_hyperfine_field_T": null}}}, "ground_state": {"method": "r²SCAN+rVV10", "program": "dft", "energy_above_hull_meV_per_atom": 59, "magnetic_order": "ferromagnetic", "kind_of_order_is_decided_in_this_method": false}, "notes_on_the_results": {"notes": ["At Ru the calculation gives a contact hyperfine field of −26.9 T, counted as positive along the crystal's net spin moment.", "By Löwdin's projections, Ru's d orbitals hold 6.80 electrons, and dxy + dx²−y² − (dxz + dyz)/2 − dz² is +0.49, with z along the axis of Vzz. These counts move charge from anions to cations, so they compare only between sites with like neighbours, and to about 0.03 electron. A positive imbalance makes Vzz more positive, but uneven p orbitals, which aren't counted, often outweigh it.", "The remaining notes are on the crystal's structure and ground state.", "The crystal's relaxation moved far from the starting structure.", "The magnetic order is undecided, since the lowest states are too close to rank with confidence.", "The ground state leaves out spin–orbit coupling, which is strong on Ru, and can change or remove the moments, and with them the order and any gap."]}, "run_times": {"this_property": ["r²SCAN+rVV10 single point with electric field gradients, 2 runs (11 atoms, spin-polarised): 96 s (320 k-points) and 2.4 min (640 k-points) on 16 vCPUs (Intel Xeon).", "r²SCAN+rVV10 single point (11 atoms, 384 k-points, spin-polarised): 2.2 min on 16 vCPUs (Intel Xeon).", "Together these used 98 vCPU-minutes."]}}